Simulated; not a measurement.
{"formula": "C6H2Ag2N2O4", "space_group": "P4_3", "property": "band gap under pressure", "method": {"name": "r²SCAN+rVV10, from cells of slightly less and more volume with the shape and atoms relaxed, at 0 K", "program": "dft", "known_error": "In our tests of r²SCAN on nine mostly stiff crystals without moments, the gap's dE/d ln V was on average 1.0 eV from the measured one and its dE/dP 7 meV per GPa, though a soft crystal's error per GPa can be many times that."}, "notes": ["The remaining notes are on the crystal's structure and ground state.", "r²SCAN+rVV10 puts Cu's and Ag's filled d levels too high, so such a compound's gap is typically 0.6 to 1.1 eV too narrow, and can close."], "caution": "Some of these results are doubtful; see the notes after them.", "structure": {"cell": {"a": 7.68, "c": 11.314}, "sites": [["Ag", "4a", 0.056, 0.0783, 0], ["Ag", "4a", 0.3877, 0.4153, 0.069], ["C", "4a", 0.0928, 0.3782, 0.2362], ["C", "4a", 0.0902, 0.6757, 0.7661], ["C", "4a", 0.1159, 0.3032, 0.5146], ["C", "4a", 0.164, 0.3688, 0.8401], ["C", "4a", 0.2124, 0.551, 0.8016], ["C", "4a", 0.2434, 0.4276, 0.5343], ["O", "4a", 0.1254, 0.3571, 0.9488], ["O", "4a", 0.1307, 0.5339, 0.2562], ["O", "4a", 0.1756, 0.2476, 0.7679], ["O", "4a", 0.1911, 0.2651, 0.1902], ["N", "4a", 0.1363, 0.8422, 0.7512], ["N", "4a", 0.3823, 0.5913, 0.8048], ["H", "4a", -0.0201, 0.3387, 0.5086], ["H", "4a", 0.212, 0.5651, 0.5328]], "relaxed_in": "r²SCAN+rVV10", "starting_structure": "a measured one from the Crystallography Open Database"}, "values": {"gap_slope_with_pressure_meV_per_GPa": null, "gap_slope_with_log_volume_eV": null, "least_direct_gap_slope_with_log_volume_eV": null, "hydrostatic_bulk_modulus_GPa": 33.8}, "ground_state": {"method": "r²SCAN+rVV10", "program": "dft", "energy_above_hull_meV_per_atom": 264, "band_gap_eV": 1.68, "magnetic_order": "none"}, "notes_on_the_results": {"notes": ["With 2% less and more volume (steps of 0.02 in ln V), and the shape and atoms relaxed, the pressure changes by +0.74 and −0.61 GPa, which is a bulk modulus of 33.8 GPa. Each 1% of volume changes a by 0.12% and c by 0.75%.", "The r²SCAN+rVV10 gap changes by +6 meV when squeezed and by −20 meV when stretched. Those make no single slope. The squeezed side alone gives a dE/d ln V of −0.28 eV and the stretched side −0.99, and neither counts as a result.", "The least direct gap changes by +6 meV when squeezed and by −20 meV when stretched. Those make no single slope. The squeezed side alone gives a dE/d ln V of −0.28 eV and the stretched side −0.99, and neither counts as a result.", "The remaining notes are on the crystal's structure and ground state.", "Its volume ends 5% smaller than in the measured structure from which it began."]}, "run_times": {"this_property": ["r²SCAN+rVV10 relaxation in a fixed cell, 5 runs (64 atoms, 64 k-points): from 52 s (7 steps) to 3.4 min (8 steps) on 16 vCPUs, summing to 12 min.", "r²SCAN+rVV10 single point with band energies, 3 runs (64 atoms, 18 k-points, bands at 22 k-points): 38 to 48 s each on 16 vCPUs (Intel Xeon), summing to 2.2 min.", "Together these used 3.7 vCPU-hours."]}}